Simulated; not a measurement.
{"formula": "YBO2Se", "space_group": "Cmc2_1", "property": "refractive index and optical absorption", "method": {"name": "r²SCAN by independent particles, moved to HSE06's gap, without excitons, local fields, phonons or spin–orbit coupling", "program": "dft", "known_error": "In our tests on 54 crystals with direct gaps over 1.2 eV, it missed the refractive index measured below the gap by 3% on average, while Abbe numbers were about a quarter too high, and absorption near the edge was often only half the measured."}, "notes": ["The onsets share the error of HSE06's gap. In our tests on 150 semiconductors to which it gave 1 to 4 eV, HSE06 missed the measured gap by 0.3 eV on average, and was up to about 1 eV too narrow in ionic ones.", "Coordinates of k are in the reciprocal axes of the conventional cell.", "The remaining notes are on the crystal's structure and ground state.", "The gap in r²SCAN is typically 20 to 30% too narrow, by our tests."], "values": {"refractive_index_at_long_wavelengths": 1.99, "electronic_permittivity": 3.96, "refractive_index_at_589_nm": 2.07, "refractive_index_at_589_nm_by_polarisation": {"along a": 2.27, "along b": 1.94, "along c": 1.99}, "birefringence_at_long_wavelengths": 0.257, "birefringence_at_589_nm": 0.334, "abbe_number": 16, "onset_of_direct_absorption_at_1_per_μm_eV": 3.85, "onset_above_band_gap_eV": 0.56, "onset_of_direct_absorption_at_10_per_μm_eV": 4.02, "direct_absorption_at_589_nm_per_μm": 0, "efficiency_of_an_ideal_solar_cell_0.5_μm_thick_by_direct_absorption_percent": 0.1}, "structure": {"cell": {"a": 5.636, "b": 16.49, "c": 4.18}, "sites": [["Y", "4a", 0, 0.1805, 0], ["B", "4a", 0, 0.0403, 0.4118], ["O", "4a", 0, 0.0315, 0.0808], ["O", "4a", 0, 0.116, 0.5155], ["Se", "4a", 0, 0.3101, 0.5077]], "relaxed_in": "r²SCAN", "starting_structure": "a calculated one from the Open Quantum Materials Database"}, "ground_state": {"method": "r²SCAN", "program": "dft", "energy_above_hull_meV_per_atom": 0, "magnetic_order": "none"}, "notes_on_the_results": {"notes": ["Every transition is moved up by 0.59 eV, which makes the least direct gap 3.85 eV, as in HSE06. The band gap in HSE06 is 3.28 eV, and without phonons nothing is absorbed between the two.", "The transition across r²SCAN's least direct gap, at the zone-boundary point k = (0, 1, 0), is allowed: its Kane energy 2|p|²/m is 1.9 eV, as a mean over polarisations (5.6 along a, 0.00 along b and 0.00 along c).", "Some polarisation reaches 1 per μm at 3.85 eV, and at 4.20 eV all of them do, a spread of 0.35 eV. By axis, it is first reached at 3.85 eV along a, 4.20 eV along b and 4.15 eV along c.", "Up to 11 eV, the mean ε₂, smoothed, has peaks of 4.7 at 4.4 eV, 4.5 at 5.9 eV and 4.6 at 8.0 eV."]}, "run_times": {"this_property": ["HSE06 single point with band energies (10 atoms, 48 k-points, bands at 2 k-points): 31 s on 16 vCPUs (AMD EPYC).", "r²SCAN single point with independent-particle optics, 2 runs (10 atoms, 105 k-points): 25 s (1 k-point for the optics, 29 empty bands) and 6.8 min (49 empty bands) on 4 vCPUs (AMD EPYC).", "Together these used 37 vCPU-minutes."]}}